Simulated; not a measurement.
{"formula": "NaScGe2O6", "space_group": "C2/c", "property": "phonon spectrum", "method": {"name": "harmonic phonons by finite displacements in r²SCAN", "program": "The DFT code for the forces and phonopy 4.13 for the interpolation, with our own scripts for the force constants and sums", "known_error": "In our tests of r²SCAN on insulators without moments, the highest optical frequency at Γ, without any longitudinal shift, was typically 1.3% from the measured one (91 crystals) and the entropy at 298 K 1.2% (62), with nine in ten within about 6 and 4%, but one soft polar mode was 30% too low."}, "notes": ["The force constants are from frozen waves at 6 distinct wavevectors, on a superlattice that is at least 11 Å across.", "The LO–TO splitting is from Born charges and ε∞ found by perturbation theory with r²SCAN.", "The optical frequencies at Γ are without the shift of the longitudinal modes.", "The sums over the modes are given whether or not the crystal survives to each temperature, and leave out anharmonicity and thermal expansion.", "An instability between the calculated wavevectors could be missed, as could a weak one to a uniform strain.", "The Debye temperature is that of a Debye spectrum with the same mean frequency, and can lie far from the usual one, which rests on the sound waves.", "The dispersion's lines are in the reciprocal axes of the conventional cell, and run from Γ up to the wave that doubles the primitive cell. A point with * is interpolated, which is least sure for the lowest branches, and can make a real mode imaginary. At ζ = 0 the longitudinal modes have their shift for that direction.", "Wavevectors q are in the reciprocal axes of the conventional cell.", "The remaining notes are on the crystal's structure and ground state.", "The gap in r²SCAN is typically 20 to 30% too narrow, by our tests."], "structure": {"cell": {"a": 10.213, "b": 9.132, "c": 5.583, "beta": 107.47}, "sites": [["Na", "4e", 0, 0.1977, 0.25], ["Sc", "4e", 0, 0.599, 0.25], ["Ge", "8f", 0.2107, 0.0917, 0.7586], ["O", "8f", 0.1104, 0.4185, 0.1379], ["O", "8f", 0.1397, 0.0088, 0.9773], ["O", "8f", 0.1408, 0.2635, 0.6882]], "relaxed_in": "r²SCAN", "starting_structure": "a measured one from the Crystallography Open Database"}, "values": {"has_imaginary_modes": false, "highest_frequency_cm-1": 936, "optical_frequencies_at_gamma_cm-1": [83, 86, 88, 112, 113, 135, 139, 153, 155, 178, 182, 184, 185, 204, 211, 213, 214, 219, 226, 230, 253, 258, 263, 278, 280, 292, 303, 303, 329, 335, 345, 366, 383, 392, 392, 409, 420, 441, 444, 450, 475, 497, 500, 508, 534, 725, 739, 747, 776, 791, 795, 796, 830, 844, 876, 906, 911], "highest_longitudinal_frequency_at_gamma_cm-1": 936, "frequencies_at_zone_boundary_cm-1": {"q = (1, 0, 0)": [31, 70, 81, 88, 93, 119, 119, 132, 151, 154, 162, 166, 171, 180, 194, 200, 208, 215, 220, 221, 228, 241, 243, 250, 253, 256, 292, 292, 304, 310, 311, 319, 327, 345, 353, 356, 377, 405, 406, 418, 425, 434, 471, 493, 504, 511, 518, 547, 738, 746, 757, 791, 792, 794, 827, 831, 847, 907, 917, 931], "q = (1/2, 1/2, 0)": [60, 63, 64, 86, 94, 110, 110, 118, 122, 151, 152, 167, 171, 184, 186, 189, 201, 204, 219, 220, 228, 240, 244, 250, 262, 270, 275, 280, 293, 304, 312, 330, 338, 347, 360, 361, 383, 405, 418, 428, 432, 444, 462, 492, 505, 506, 512, 545, 738, 747, 764, 778, 791, 794, 798, 839, 874, 911, 914, 916], "q = (1/2, 1/2, 1/2)": [64, 90, 99, 101, 112, 117, 124, 138, 147, 157, 172, 174, 180, 190, 192, 202, 207, 208, 217, 222, 223, 231, 234, 245, 246, 255, 274, 282, 290, 297, 307, 315, 329, 335, 367, 379, 386, 399, 413, 423, 446, 455, 465, 493, 500, 515, 525, 527, 733, 734, 764, 767, 793, 797, 840, 847, 888, 892, 899, 911], "q = (0, 0, 1/2)": [81, 81, 96, 96, 111, 111, 122, 122, 153, 153, 162, 162, 174, 174, 190, 190, 210, 210, 211, 211, 222, 222, 235, 235, 258, 258, 278, 278, 288, 288, 316, 316, 346, 346, 372, 372, 396, 396, 412, 412, 460, 460, 484, 484, 508, 508, 522, 522, 733, 733, 765, 765, 797, 797, 840, 840, 887, 887, 903, 903], "q = (1, 0, 1/2)": [90, 90, 114, 114, 117, 117, 145, 145, 163, 163, 173, 173, 177, 177, 193, 193, 202, 202, 217, 217, 226, 226, 247, 247, 264, 264, 281, 281, 299, 299, 315, 315, 331, 331, 365, 365, 392, 392, 416, 416, 444, 444, 475, 475, 493, 493, 540, 540, 737, 737, 765, 765, 795, 795, 848, 848, 895, 895, 905, 905]}, "dispersion_cm-1": {"(ζ, 0, 0)": {"ζ = 0": [0, 0, 0, 83, 86, 90, 112, 113, 136, 139, 153, 155, 178, 182, 184, 185, 211, 212, 214, 219, 226, 230, 235, 253, 258, 263, 278, 280, 297, 303, 303, 329, 335, 359, 366, 390, 392, 392, 409, 420, 444, 450, 474, 475, 497, 508, 519, 534, 739, 747, 776, 791, 795, 796, 818, 830, 876, 885, 906, 911], "ζ = 1/2*": [45, 57, 66, 87, 92, 104, 111, 113, 135, 140, 155, 173, 176, 183, 185, 185, 208, 211, 214, 227, 230, 241, 242, 245, 251, 269, 277, 284, 293, 304, 309, 328, 338, 348, 364, 369, 383, 403, 411, 419, 437, 445, 463, 485, 503, 506, 519, 543, 737, 747, 768, 791, 792, 795, 822, 833, 854, 907, 914, 914], "ζ = 1": [31, 70, 81, 88, 93, 119, 119, 132, 151, 154, 162, 166, 171, 180, 194, 200, 208, 215, 220, 221, 228, 241, 243, 250, 253, 256, 292, 292, 304, 310, 311, 319, 327, 345, 353, 356, 377, 405, 406, 418, 425, 434, 471, 493, 504, 511, 518, 547, 738, 746, 757, 791, 792, 794, 827, 831, 847, 907, 917, 931]}, "(0, ζ, 0)": {"ζ = 0": [0, 0, 0, 83, 86, 88, 112, 113, 135, 139, 153, 158, 182, 184, 185, 189, 204, 211, 213, 214, 219, 226, 230, 253, 259, 263, 278, 280, 292, 303, 303, 335, 345, 357, 369, 383, 392, 409, 420, 433, 441, 444, 450, 490, 500, 508, 534, 537, 725, 740, 747, 776, 791, 795, 796, 844, 876, 904, 911, 936], "ζ = 1/2*": [34, 74, 81, 89, 91, 104, 113, 113, 139, 143, 153, 172, 179, 181, 181, 194, 196, 208, 214, 215, 225, 230, 236, 250, 264, 271, 288, 290, 294, 303, 308, 331, 334, 340, 361, 374, 380, 402, 421, 424, 432, 444, 458, 492, 505, 511, 517, 547, 735, 739, 749, 790, 791, 795, 797, 845, 861, 910, 911, 933], "ζ = 1": [31, 70, 81, 88, 93, 119, 119, 132, 151, 154, 162, 166, 171, 180, 194, 200, 208, 215, 220, 221, 228, 241, 243, 250, 253, 256, 292, 292, 304, 310, 311, 319, 327, 345, 353, 356, 377, 405, 406, 418, 425, 434, 471, 493, 504, 511, 518, 547, 738, 746, 757, 791, 792, 794, 827, 831, 847, 907, 917, 931]}, "(0, 0, ζ)": {"ζ = 0": [0, 0, 0, 83, 86, 88, 112, 113, 136, 139, 153, 155, 178, 182, 185, 192, 204, 211, 214, 214, 219, 229, 230, 253, 258, 263, 278, 280, 303, 303, 310, 329, 335, 354, 366, 392, 392, 409, 420, 437, 444, 450, 475, 496, 497, 504, 508, 534, 732, 739, 747, 776, 795, 796, 830, 843, 876, 887, 906, 911], "ζ = 1/4*": [44, 51, 90, 96, 110, 111, 118, 132, 134, 143, 155, 159, 170, 171, 177, 190, 197, 209, 209, 218, 220, 230, 238, 242, 254, 258, 279, 281, 300, 305, 313, 323, 335, 355, 368, 369, 396, 409, 414, 426, 453, 454, 487, 487, 499, 502, 514, 534, 732, 737, 753, 773, 795, 797, 831, 851, 866, 896, 905, 906], "ζ = 1/2": [81, 81, 96, 96, 111, 111, 122, 122, 153, 153, 162, 162, 174, 174, 190, 190, 210, 210, 211, 211, 222, 222, 235, 235, 258, 258, 278, 278, 288, 288, 316, 316, 346, 346, 372, 372, 396, 396, 412, 412, 460, 460, 484, 484, 508, 508, 522, 522, 733, 733, 765, 765, 797, 797, 840, 840, 887, 887, 903, 903]}}, "density_of_states": {"bin_width_cm-1": 50, "percent_of_modes": [1, 6, 9, 12, 12, 9, 7, 6, 7, 5, 6, 0, 0, 0, 3, 7, 3, 3, 4]}, "mean_frequency_cm-1": 384, "mean_frequency_by_element_cm-1": {"Na": 168, "Sc": 293, "Ge": 301, "O": 463}, "debye_temperature_of_the_mean_frequency_K": 737, "widest_gap_cm-1": 177, "branch_groups": [{"branches": 48, "range_cm-1": [0, 548], "kinetic_energy_percent": {"O": 53, "Ge": 22, "Na": 12, "Sc": 12}}, {"branches": 12, "range_cm-1": [725, 936], "kinetic_energy_percent": {"O": 89, "Ge": 10}}], "zero_point_energy_meV_per_atom": 71.5, "vibrational_free_energy_meV_per_atom": {"50 K": 71, "100 K": 70, "200 K": 61, "298 K": 45, "600 K": -40, "1000 K": -207}, "vibrational_entropy_J_per_K_mol_atoms": {"50 K": 1.1, "100 K": 4.6, "200 K": 12.5, "298 K": 19.2, "600 K": 33.8, "1000 K": 45.8}, "isochoric_heat_capacity_J_per_K_mol_atoms": {"50 K": 2.7, "100 K": 7.9, "200 K": 14.8, "298 K": 18.5, "600 K": 22.7, "1000 K": 24.1}, "isochoric_specific_heat_at_298_K_J_per_g_K": 0.598, "mean_on_site_force_constant_N_per_m": {"Na": 43, "Sc": 272, "Ge": 591, "O": 266}, "rms_displacement_along_one_axis_at_298_K_Å": {"Na": 0.13, "Sc": 0.071, "Ge": 0.071, "O": 0.096}, "rms_displacement_along_one_axis_at_0_K_Å": {"Na": 0.07, "Sc": 0.041, "Ge": 0.036, "O": 0.059}, "rms_displacement_by_axis_at_298_K_Å": {"Na": {"a": 0.158, "b": 0.113, "c": 0.131}, "Sc": {"a": 0.071, "b": 0.072, "c": 0.072}, "Ge": {"a": 0.067, "b": 0.077, "c": 0.07}, "O": {"a": 0.088, "b": 0.104, "c": 0.097}}}, "ground_state": {"method": "r²SCAN", "program": "dft", "energy_above_hull_meV_per_atom": 0, "magnetic_order": "none"}, "notes_on_the_results": {"notes": ["The zone's boundary is listed only where a wave doubles the cell. The softest mode there has 55% of its kinetic energy on O, 25% on Ge and 13% on Na. O moves furthest."]}, "run_times": {"this_property": ["r²SCAN single point (20 atoms, 4×4×4 k-mesh): 16 s on 4 vCPUs (AMD EPYC).", "r²SCAN single point, 140 runs: from 8 s (20 atoms, 4×4×4 k-mesh) to 36 s (40 atoms, 32 k-points) on 16 vCPUs, summing to 43 min.", "r²SCAN DFPT permittivity and Born charges with their ground state (20 atoms, 36 k-points, further k-points of its own for the field's response): 16 s on 16 vCPUs (AMD EPYC).", "phonopy, phonon spectrum and thermal properties from given force constants (20 atoms): 7 s on 4 vCPUs (AMD EPYC).", "phonopy, phonon density of states from given force constants (20 atoms): 4 s on 4 vCPUs (AMD EPYC).", "phonopy, phonon dispersion from given force constants (20 atoms): 2 s on 4 vCPUs (AMD EPYC).", "Together these used 12 vCPU-hours."]}}